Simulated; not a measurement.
{"formula": "LiBF4·H2O", "space_group": "Pnna", "property": "relaxed structure and formation energy", "method": {"name": "r²SCAN", "program": "dft", "known_error": "On oxides and halides in our tests, it missed measured formation enthalpies by 0.07 eV per atom and volumes by 1% on average. Its competing phases and elements may have used any of our builds. Put on one zero, their energies agreed within 0.13 meV per atom in nine of ten, but about one magnetic run in fifty ended in another state."}, "notes": ["A learned potential took the relaxation's first steps, and DFT finished it. No distortion of lower symmetry was looked for, except any that an order of spins or orbitals brings, so the crystal may be unstable against one.", "The hull is built from a list of measured and predicted phases of these elements, in the same method. Most of those were relaxed by a learned potential and then loosely by DFT, which in a few left the potential's cell as it was.", "The formation energy leaves out zero-point energy, which matters with so much hydrogen.", "A label such as Li1 counts that element's sites, in the structure's order.", "Our list of phases has no other structure of this formula, so none was compared.", "The gap in r²SCAN is typically 20 to 30% too narrow, by our tests."], "values": {"formation_energy_eV_per_atom": -2.479, "energy_above_hull_meV_per_atom": 0, "cohesive_energy_eV_per_atom": 4.57, "band_gap_eV": 8.04, "gap_is_direct": true, "least_direct_gap_eV": 8.04, "density_g_per_cm3": 2.21, "volume_Å3_per_atom": 9.34, "magnetic_order": "none", "dimensions_of_bonding": 3, "is_polar": false, "nearest_neighbours_Å": {"H–O": 0.97, "B–F": 1.4, "Li–F": 2.0}, "neighbours": {"Li1 and Li2": "4 F at 2.00 to 2.09 Å and 2 O at 2.08 to 2.09 Å [LiF₄O₂ octahedron, angles 84 to 100°]", "H1": "1 O at 0.97 Å, facing 1 F at 1.98 Å (O–H···F 155°)", "H2": "1 O at 0.97 Å, facing 1 F at 2.17 Å (O–H···F 143°)", "B": "4 F (3 at 1.40 and 1 at 1.41 Å)", "O": "2 H at 0.97 Å (105° apart) and 2 Li at 2.08 and 2.09 Å (Li–O–Li 124°)", "F1, F2, F3 and F4": "1 B at 1.40 to 1.41 Å and 1 Li at 2.00 to 2.09 Å"}, "shortest_distances_of_other_pairs_Å": {"Li–Li": 3.68}, "lowest_mixture_of_other_formulas": [{"formula": "H2BOF3·H2O", "space_group": "P2_1/c", "share_of_atoms": 0.556, "formation_energy_eV_per_atom": -1.904, "structure_is_from": "the Materials Project"}, {"formula": "LiBF4", "space_group": "Cmcm", "share_of_atoms": 0.333, "formation_energy_eV_per_atom": -3.177, "structure_is_from": "our own calculations"}, {"formula": "LiF", "space_group": "Fm-3m", "share_of_atoms": 0.111, "formation_energy_eV_per_atom": -3.171, "structure_is_from": "the Materials Project"}], "energy_above_that_mixture_meV_per_atom": -9}, "structure": {"cell": {"a": 10.081, "b": 13.215, "c": 5.045}, "sites": [["Li", "4c", 0.25, 0, 0.0344], ["Li", "4d", 0.1315, 0.25, 0.25], ["H", "8e", 0.0314, 0.0999, 0.0305], ["H", "8e", 0.1234, 0.1465, 0.8222], ["B", "8e", 0.1284, 0.6252, 0.982], ["O", "8e", 0.1213, 0.1239, 0.0046], ["F", "8e", 0.0144, 0.6854, 0.9909], ["F", "8e", 0.127, 0.5573, 0.1945], ["F", "8e", 0.1302, 0.5713, 0.7416], ["F", "8e", 0.2419, 0.6862, 0.9959]], "relaxed_in": "r²SCAN", "before_relaxation": {"source": "a calculated one from the Materials Project", "space_group": "Pnna", "cell": {"a": 10.329, "b": 13.465, "c": 5.183}, "sites": [["Li", "4c", 0.25, 0, 0.0307], ["Li", "4d", 0.1324, 0.25, 0.25], ["H", "8e", 0.0391, 0.1013, 0.0401], ["H", "8e", 0.1325, 0.1439, 0.8308], ["B", "8e", 0.1289, 0.6255, 0.9896], ["O", "8e", 0.128, 0.1239, 0.0127], ["F", "8e", 0.0151, 0.6841, 0.9903], ["F", "8e", 0.1276, 0.5614, 0.2057], ["F", "8e", 0.1327, 0.5686, 0.7582], ["F", "8e", 0.24, 0.6874, 0.9987]]}}, "notes_on_the_results": {"notes": ["Through its 2 O and 4 F, each Li shares corners with 2 Li (Li–O–Li 124°) and 4 B. Through its 4 F, B shares corners with 4 Li.", "The formation energy is relative to bcc Li, H₂ molecules, α-rhombohedral B, O₂ molecules and F₂ molecules.", "The LiBF₄ in the mixture lies 5 meV per atom below a measured form, which is in space group P3_121 (COD 1505727).", "The relaxed crystal is itself among the listed phases, one from the Materials Project, and the Materials Project or the COD lists a sample in its space group.", "No moments survive from a start with parallel spins.", "The band gap is direct, at Γ."]}, "run_times": {"relaxation_and_ground_state": ["The learned potential PET-MAD, first guess at the structure, which DFT may not use (72 atoms): 29 s on 4 vCPUs (AMD EPYC).", "r²SCAN single point, 2 runs (72 atoms): 9 s (16 k-points, spin-polarised) and 12 s (60 k-points) on 16 vCPUs (AMD EPYC).", "r²SCAN relaxation (72 atoms, 16 k-points, 5 steps): 16 s on 16 vCPUs (AMD EPYC).", "r²SCAN single point with band energies, 2 runs (72 atoms, 16 k-points): 10 s (bands at 4 k-points) and 16 s (bands at 36 k-points) on 16 vCPUs (AMD EPYC).", "Together these used 19 vCPU-minutes."]}}